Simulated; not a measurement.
{"formula": "Li2TiO3", "space_group": "C2/c", "property": "electric field gradients and quadrupole couplings", "method": {"name": "r²SCAN", "program": "dft", "known_error": "In our tests on 74 crystals, 83 quadrupole couplings of various elements lay typically 10% from the measured ones, and within 25% four times in five, though small ones can be far off."}, "notes": ["The gradients are for atoms at rest. Vzz is the tensor's principal value of largest size. A coupling is the size of eQVzz/h, for the isotope's tabulated quadrupole moment Q (Stone, IAEA, INDC(NDS)-0833, 2021). A site's number counts its element's sites in the structure's order.", "The remaining notes are on the crystal's structure and ground state.", "In a wide-gap oxide of Ti, V, Nb, Ta, Mo or W, the gap in r²SCAN is typically 0 to 15% below the measured edge of absorption, by our tests."], "caution": "Some of these results are doubtful; see the notes after them.", "values": {"sites": {"Li1": {"Vzz_1e21_V_per_m2": -0.099, "asymmetry": 0.34, "isotope": "7Li", "quadrupole_coupling_size_MHz": 0.095, "highest_NQR_line_MHz": 0.049}, "Li2": {"Vzz_1e21_V_per_m2": -0.014, "asymmetry": 0.57, "isotope": "7Li", "quadrupole_coupling_size_MHz": 0.013, "highest_NQR_line_MHz": 0.007}, "Li3": {"Vzz_1e21_V_per_m2": 0.061, "asymmetry": 0.26, "isotope": "7Li", "quadrupole_coupling_size_MHz": 0.059, "highest_NQR_line_MHz": 0.03}, "Ti1": {"Vzz_1e21_V_per_m2": 0.65, "asymmetry": 0.97, "Vzz_axis": "at 50° to its shortest bond (to O)", "isotope": "49Ti", "quadrupole_coupling_size_MHz": 3.86, "highest_NQR_line_MHz": 0.744}, "Ti2": {"Vzz_1e21_V_per_m2": 0.63, "asymmetry": 0.53, "Vzz_axis": "at 72° to its shortest bond (to O)", "isotope": "49Ti", "quadrupole_coupling_size_MHz": 3.74, "highest_NQR_line_MHz": 0.778}, "O1": {"Vzz_1e21_V_per_m2": -0.66, "asymmetry": 0.85, "isotope": "17O", "quadrupole_coupling_size_MHz": 0.407, "highest_NQR_line_MHz": 0.11}, "O2": {"Vzz_1e21_V_per_m2": -0.72, "asymmetry": 0.86, "isotope": "17O", "quadrupole_coupling_size_MHz": 0.444, "highest_NQR_line_MHz": 0.12}, "O3": {"Vzz_1e21_V_per_m2": -0.73, "asymmetry": 0.97, "isotope": "17O", "quadrupole_coupling_size_MHz": 0.451, "highest_NQR_line_MHz": 0.12}}}, "structure": {"cell": {"a": 5.047, "b": 8.761, "c": 9.694, "beta": 100.23}, "sites": [["Li", "4c", 0.25, 0.25, 0], ["Li", "4e", 0, 0.5842, 0.25], ["Li", "8f", 0.2396, 0.4203, 0.4995], ["Ti", "4e", 0, 0.2494, 0.25], ["Ti", "4e", 0, 0.9172, 0.25], ["O", "8f", 0.1057, 0.0842, 0.1365], ["O", "8f", 0.1389, 0.406, 0.1341], ["O", "8f", 0.1401, 0.2371, 0.6364]], "relaxed_in": "r²SCAN", "starting_structure": "a measured one from the Crystallography Open Database"}, "ground_state": {"method": "r²SCAN", "program": "dft", "energy_above_hull_meV_per_atom": 0, "magnetic_order": "none"}, "notes_on_the_results": {"notes": ["Where the asymmetry is near 1, Vzz's sign and axis say little."]}, "run_times": {"this_property": ["r²SCAN single point with electric field gradients (24 atoms, 245 k-points): 8 s on 16 vCPUs (AMD EPYC)."]}}